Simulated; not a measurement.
{"formula": "Ta2O5", "space_group": "C2/c", "property": "point defect", "of": {"defect": "interstitial Ta"}, "method": {"name": "HSE06 supercell at one k-point, with the atoms relaxed from where r²SCAN left them after a search in PBEsol, and corrected for its size, with r²SCAN's changes of energy in a larger supercell of 168 atoms", "program": "VASP 6.6.1, with our DFT code for the band gap and the permittivities, and pydefect 0.10.1 for the correction", "known_error": "This sort of defect wasn't checked systematically, but donors' levels deeper than 0.1 eV were 0.3 eV from measured ones on average, and anion vacancies' 0.5 eV; those tests had no larger supercell and no relaxation in the hybrid."}, "notes": ["Charges from +5 to −1 were calculated, in a supercell of 70 atoms whose images lie 9.7 Å apart. There, at one mean-value k-point, away from Γ, VASP relaxed 40 defect structures with PBEsol, and then, with r²SCAN, the best at each charge that the defect held. A relaxation stops, often at its first step in the second functional, once it is predicted to gain under 4 meV more in the first or 8 meV in the second, and that gain is counted. One that runs out of steps may have up to 50 meV left. The size correction (after Kumagai and Oba) uses a static permittivity of 20 to 47 by axis.", "Each charge's spin was chosen in PBEsol, at a k-point that splits degenerate levels, so a higher one may be the true one. Only its likeliest places were calculated, so a lower one may have been missed. Only the nearest neighbours are listed, so longer bonds may be left out.", "In such a compound of Ta, HSE06's gap may be too wide as well as too narrow, and the levels' depths err with it.", "The remaining notes are on the crystal's structure and ground state.", "In a wide-gap oxide of Ti, V, Nb, Ta, Mo or W, the gap in r²SCAN is typically 0 to 15% below the measured edge of absorption, by our tests."], "structure": {"cell": {"a": 12.82, "b": 4.867, "c": 5.534, "beta": 103.83}, "sites": [["Ta", "8f", 0.1403, 0.2463, 0.2653], ["O", "4e", 0, 0.1032, 0.25], ["O", "8f", 0.1103, 0.4452, 0.975], ["O", "8f", 0.2049, 0.0707, 0.6276]], "relaxed_in": "r²SCAN", "starting_structure": "a calculated one from the Open Quantum Materials Database"}, "values": {"host_band_gap_eV": 4.7, "stable_charges": [5, 3, 1, -1], "further_charges_may_be_stable": true, "transition_levels": [{"charges": "+5/+3", "above_valence_band_eV": 3.6, "below_conduction_band_eV": 1.1}, {"charges": "+3/+1", "above_valence_band_eV": 3.83, "below_conduction_band_eV": 0.88}, {"charges": "+1/-1", "above_valence_band_eV": 4.22, "below_conduction_band_eV": 0.48}]}, "ground_state": {"method": "r²SCAN", "program": "our DFT code", "energy_above_hull_meV_per_atom": 0, "magnetic_order": "none"}, "notes_on_the_results": {"notes": ["VASP then relaxed the perfect cell and seven of the defect's structures in HSE06, on the same lattice. The perfect cell's atoms moved by up to 0.04 Å, which gained 0.08 eV, and the defect's structures were given the same moves beforehand. The valence-band top is the perfect cell's highest level, moved by r²SCAN's step from its k-point to the true top. The gap of 4.70 eV is HSE06's by our DFT code on r²SCAN's structure, plus the 0.01 eV by which relaxing widened it at the cell's k-point. These values leave out spin–orbit coupling, which narrows the ground state's gap by 0.04 eV.", "With r²SCAN, VASP also relaxed the states that are stable or nearly so in a larger supercell, of 168 atoms whose images lie 12.8 Å apart, and corrected them likewise. That changed their energies by +0.27 eV at +5, +0.26 eV at +4, +0.19 eV at +3, +0.04 eV at +2, +0.05 eV at +1, +0.04 eV at 0 and +0.05 eV at −1. HSE06 wasn't run in that cell, and its energies at those charges are given the same changes.", "As the Fermi level rises through the gap, the defect's charge goes from +5 to +3, then +1, then −1. (+5/+3) lies 3.60 eV above the valence-band top and 1.10 eV below the conduction-band bottom. It takes more than one electron at once, but there the charge +4 lies 0.09 eV higher, so near that a negative U isn't shown. (+3/+1) lies 3.83 eV above the valence-band top and 0.88 eV below the conduction-band bottom. It takes more than one electron at once, but there the charge +2 lies 0.04 eV higher, so near that a negative U isn't shown. (+1/−1) lies 4.22 eV above the valence-band top and 0.48 eV below the conduction-band bottom. It takes more than one electron at once, but there the charge 0 lies 0.07 eV higher, so near that a negative U isn't shown.", "Counting from the valence-band top, the study from r²SCAN's energies, in HSE06's gap of 4.69 eV on r²SCAN's structure, has (+5/+3) at 3.60 eV; (+3/+1) at 3.77 eV; (+1/−1) at 4.15 eV.", "At a charge of +3, it has 6 O at 1.92 to 2.15 Å. At a charge of +1, it has 6 O at 2.02 to 2.17 Å. At a charge of +5, it has 6 O at 1.89 to 2.14 Å. At a charge of −1, it has 6 O at 2.08 to 2.20 Å.", "The defect's own relaxation in HSE06 gained 0.06 eV at +5, 0.05 eV at +4, 0.05 eV at +3, 0.04 eV at +2, 0.03 eV at +1, 0.04 eV at 0 and 0.04 eV at −1.", "The following capture's numbers are only for information, and aren't settled, since one of its two states isn't counted as stable. At a charge of +3 the defect can capture a hole from the valence-band top, which frees 3.51 eV. The atoms then move, by 2.6 amu^½ Å in mass-weighted distance, and give 0.97 eV to phonons, so the emission peaks at 2.55 eV. Of that relaxation, 0.39 eV is the correction for the cell's size, mostly for the ions' polarisation beyond it. The motion and its forces are only those within the cell. By the forces that set off that motion, the phonons' mean energy is 67 meV, and so the Huang–Rhys factor is 14. That makes the band 0.60 eV wide at half its height in the cold, and 0.65 eV at 300 K. The two states' parabolas cross 1.7 eV up, which is the classical barrier to capture without light. Any error in HSE06's gap passes into these energies. This capture is at the level (+4/+3), 3.51 eV above the valence-band top and 1.19 eV below the conduction-band bottom. That isn't among the levels above, since the state at a charge of +4 misses being stable by 0.09 eV where it comes nearest. In that state, with one unpaired electron and 78% of the atoms' spin on two Ta, it has 6 O at 1.90 to 2.12 Å.", "Where Ta has a partly filled d or f shell, its levels are less sure, since its starting structures and spins are r²SCAN's, and a hybrid too can misplace such a shell. At a charge of +5 the correction for the cell's size is 2.2 eV. It takes the charge as a point, and hasn't been tested here at so high a charge, so what rests on that state is less sure than usual."]}, "run_times": {"this_property": ["Our DFT code, r²SCAN single point (14 atoms, 60 k-points): 4 s on 4 vCPUs (AMD EPYC).", "Our DFT code, HSE06 single point with band energies (14 atoms, 36 k-points, bands at 7 k-points): 61 s on 16 vCPUs (AMD EPYC).", "Our DFT code, r²SCAN single point with band energies (14 atoms, 120 k-points, bands at 4 k-points): 8 s on 4 vCPUs (AMD EPYC).", "Our DFT code, r²SCAN DFPT Γ-point phonons, permittivity and Born charges with their ground state (14 atoms, 60 k-points, 60-point k-mesh for the density and further k-points of its own for the field's response): 23 s on 16 vCPUs (AMD EPYC).", "pydefect, finite-size charge corrections, 58 runs: 1 to 4 s each on 4 vCPUs, summing to 2.2 min.", "Its runs, timed or not, include those on the perfect crystal, and the semilocal search for the defect's structures."]}}